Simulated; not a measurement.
{"formula": "CaTi4N6", "space_group": "Cmcm", "property": "dielectric response", "method": {"name": "r²SCAN perturbation theory, at 0 K", "program": "dft", "known_error": "In our tests against measurements, in r²SCAN, electronic permittivities over 5, in transition metals' compounds, were typically 16% too high (12 crystals), and static ones over 40 were from 6 to 130% too high, the largest worst (8, mostly measured at room temperature)."}, "notes": ["In our tests on crystals that have gaps under 1.5 eV and no Pb or Bi, the electronic permittivity was up to 40% off.", "The indices and the reflectance, at normal incidence, hold well below the gap and above the vibrations, and the polarisability is by Clausius and Mossotti's relation. A single permittivity is a mean over directions, and the single index and the reflectance follow from the mean electronic permittivity. The principal indices are listed lowest first, and the birefringence is their spread.", "Tensors have x along a and y in the plane of a and b, and a Born tensor is that of the atom at its site's listed position, with a row for each direction of the field. An element's sites are numbered in the structure's order.", "The listed frequencies are harmonic, at Γ and transverse, with each degenerate set given once. Stability away from Γ wasn't calculated."], "caution": "Some of these results are doubtful; see the notes after them.", "values": {"static_permittivity": 82.5, "electronic_permittivity": 13.2, "ionic_permittivity": 69.3, "refractive_index": 3.64, "principal_refractive_indices": [3.312, 3.713, 3.86], "birefringence": 0.548, "reflectance_below_the_gap": 0.323, "electronic_polarisability_Å3_per_formula_unit": 22.4, "static_permittivity_tensor": [[139, 0, 0], [0, 68.7, 0], [0, 0, 39.8]], "electronic_permittivity_tensor": [[14.9, 0, 0], [0, 13.8, 0], [0, 0, 11.0]], "born_charges_e": [{"site": "Ca", "mean": 2.51, "tensor": [[2.15, 0, 0], [0, 2.83, 0], [0, 0, 2.54]]}, {"site": "Ti1", "mean": 5.49, "tensor": [[5.97, 0, 0], [0, 4.42, -0.28], [0, 1.75, 6.1]]}, {"site": "Ti2", "mean": 5.87, "tensor": [[6.71, 0, 0], [0, 6.78, 1.25], [0, -0.04, 4.11]]}, {"site": "N1", "mean": -4.39, "tensor": [[-5.5, 0, 0], [0, -4.36, -0.59], [0, -0.7, -3.31]]}, {"site": "N2", "mean": -4.21, "tensor": [[-1.83, 0, 0], [0, -2.82, 0], [0, 0, -7.98]]}, {"site": "N3", "mean": -4.35, "tensor": [[-5.53, 0, 0], [0, -4.75, -0.54], [0, -0.68, -2.78]]}, {"site": "N4", "mean": -3.96, "tensor": [[-4.56, 0, 0], [0, -4.27, -0.96], [0, -1.19, -3.05]]}], "infrared_active_frequencies_cm-1": [104, 113, 162, 198, 201, 213, 242, 259, 274, 278, 343, 345, 367, 388, 421, 424, 472, 488, 490, 505, 534, 567, 590, 635, 657, 713, 752, 825], "permittivity_that_each_adds": [0.25, 16.4, 0.14, 0.06, 4.37, 4.58, 3.6, 20.0, 0.78, 10.6, 1.15, 0.27, 0.39, 0.27, 0.67, 2.3, 0.89, 0.36, 0.0, 0.67, 0.94, 0.01, 0.03, 0.01, 0.0, 0.2, 0.04, 0.28], "other_optical_frequencies_cm-1": [77, 105, 116, 117, 128, 147, 155, 160, 186, 206, 236, 242, 248, 304, 314, 329, 385, 412, 418, 433, 445, 451, 452, 478, 482, 489, 494, 497, 499, 577, 593, 637, 728, 732, 905], "highest_polar_longitudinal_frequency_cm-1": 904}, "structure": {"cell": {"a": 2.992, "b": 9.951, "c": 15.671}, "sites": [["Ca", "4c", 0, 0.1512, 0.25], ["Ti", "8f", 0, 0.1045, 0.6378], ["Ti", "8f", 0, 0.3702, 0.5493], ["N", "4a", 0, 0, 0], ["N", "4c", 0, 0.8326, 0.25], ["N", "8f", 0, 0.2629, 0.0818], ["N", "8f", 0, 0.4726, 0.6516]], "relaxed_in": "r²SCAN", "starting_structure": "a calculated one from the Alexandria database"}, "ground_state": {"method": "r²SCAN", "program": "dft", "energy_above_hull_meV_per_atom": 0, "magnetic_order": "none"}, "notes_on_the_results": {"notes": ["The k-mesh may be coarse for the vibrations. It wasn't refined further, since a small error in their forces would change the static permittivity by under 4%.", "The least direct gap is only 0.87 eV in r²SCAN, whose gaps are usually too narrow, so the electronic permittivity and the figures that grow with it may be too large. In our tests r²SCAN's ε∞ was 7% above measurement in GaAs, but 29% in Cu₂O, whose band edge has d states.", "Of the 69.3 that the ions add to the mean permittivity, 20.0 comes from the vibration at 259 cm⁻¹ (kinetic energy 74% N and 17% Ca), 16.4 from that at 113 cm⁻¹ (85% Ti) and 10.6 from that at 278 cm⁻¹ (61% N and 31% Ca). The lowest vibration that adds 0.1 or more is at 104 cm⁻¹ (74% Ti and 23% N), and adds 0.25. The polar vibrations' mean frequency, weighted by what each adds and taken over inverse squares, is 183 cm⁻¹.", "The lowest optical vibration's kinetic energy is 91% Ti, and the highest one's 87% N and 12% Ti.", "The structure's symmetry forbids piezoelectricity.", "The remaining notes are on the crystal's structure and ground state.", "At its size, the gap in r²SCAN is typically 20 to 40% too narrow, by our tests, and can be under half the real one."]}, "run_times": {"this_property": ["r²SCAN DFPT Γ-point phonons, permittivity and Born charges with their ground state (22 atoms, 96 k-points, 441-point k-mesh for the density and further k-points of its own for the field's response): 5.7 min on 16 vCPUs (Intel Xeon)."]}}